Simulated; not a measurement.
{"formula": "ZrTaGa", "space_group": "P4/nmm", "property": "relaxed structure and formation energy", "method": {"name": "r²SCAN", "program": "dft", "known_error": "On alloys and other crystals with few anions or none in our tests, it missed measured formation enthalpies by 0.05 eV per atom and volumes by 1.5% on average. Its competing phases and elements may have used any of our builds. Put on one zero, their energies agreed within 0.13 meV per atom in nine of ten, but about one magnetic run in fifty ended in another state."}, "notes": ["A learned potential took the relaxation's first steps, and DFT finished it. No distortion of lower symmetry was looked for, except any that an order of spins or orbitals brings, so the crystal may be unstable against one.", "The values with spin–orbit coupling rest on a further run, with no atom moved. All the others leave it out.", "The hull is built from a list of measured and predicted phases of these elements, in the same method. Most of those were relaxed by a learned potential and then loosely by DFT, which in a few left the potential's cell as it was.", "In our tests the cohesive energies of 22 transition metals missed by 0.4 eV per atom on average, and a compound carries its elements' errors in proportion.", "The states at the Fermi level are averaged over about 0.1 eV.", "The formation energy is relative to ω-Zr (lower in r²SCAN than its usual form), bcc Ta and α-Ga.", "Our list of phases has no other structure of this formula, so none was compared."], "caution": "Some of these results are doubtful; see the notes after them.", "structure": {"origin_choice": 2, "cell": {"a": 3.883, "c": 7.548}, "sites": [["Zr", "2c", 0.25, 0.25, 0.354], ["Ta", "2a", 0.75, 0.25, 0], ["Ga", "2c", 0.25, 0.25, 0.7337]], "relaxed_in": "r²SCAN", "before_relaxation": {"source": "a calculated one from the Alexandria database", "space_group": "P4/nmm", "origin_choice": 2, "cell": {"a": 3.905, "c": 7.563}, "sites": [["Zr", "2c", 0.25, 0.25, 0.3532], ["Ta", "2a", 0.75, 0.25, 0], ["Ga", "2c", 0.25, 0.25, 0.7313]]}}, "values": {"formation_energy_eV_per_atom": -0.46, "energy_above_hull_meV_per_atom": 26, "cohesive_energy_eV_per_atom": 5.95, "band_gap_eV": 0.0, "states_at_fermi_level_per_eV_per_atom": 0.78, "unenhanced_sommerfeld_coefficient_mJ_per_K2_per_mol_of_atoms": 1.83, "density_g_per_cm3": 9.98, "volume_Å3_per_atom": 18.97, "magnetic_order": "none", "formation_energy_with_spin_orbit_eV_per_atom": -0.457, "band_gap_with_spin_orbit_eV": 0.0, "states_at_fermi_level_with_spin_orbit_per_eV_per_atom": 0.79, "dimensions_of_bonding": 3, "is_polar": false, "nearest_neighbours_Å": {"Ta–Ta": 2.75, "Ta–Ga": 2.79, "Zr–Ga": 2.82}, "neighbours": {"Zr": "5 Ga (4 at 2.82 and 1 at 2.87 Å), 4 Ta at 3.30 Å and 4 Zr at 3.52 Å", "Ta": "4 Ta at 2.75 Å, 4 Ga at 2.79 Å and 4 Zr at 3.30 Å [distorted cuboctahedron]", "Ga": "4 Ta at 2.79 Å and 5 Zr (4 at 2.82 and 1 at 2.87 Å)"}, "shortest_distances_of_other_pairs_Å": {"Ga–Ga": 3.88}, "lowest_mixture_of_other_formulas": [{"formula": "ZrGa", "space_group": "I4_1/amd", "share_of_atoms": 0.667, "formation_energy_eV_per_atom": -0.724, "structure_is_from": "the Materials Project"}, {"formula": "Ta", "space_group": "P-42_1m", "share_of_atoms": 0.333, "formation_energy_eV_per_atom": -0.01, "lies_below_the_elements_reference": true, "structure_is_from": "the Materials Project"}], "energy_above_that_mixture_meV_per_atom": 26}, "notes_on_the_results": {"notes": ["In a separate calculation of its elastic constants at 0 K, a strain lowered the structure's energy, so it came out mechanically unstable. These values are for it undistorted.", "No lower state came from starting with parallel or opposed spins."]}, "run_times": {"relaxation_and_ground_state": ["The learned potential PET-MAD, first guess at the structure, which DFT may not use (6 atoms): 11 s on 4 vCPUs (AMD EPYC).", "r²SCAN single point, 17 runs: from 8 s (6 atoms, 294 k-points, light settings) to 41 s (12 atoms, 150 k-points, spin-polarised, light settings) on 4 vCPUs (Intel Xeon), summing to 4.8 min.", "r²SCAN single point, 2 runs (12 atoms, 192 k-points, spin-polarised, light settings): 20 to 21 s each on 16 vCPUs (Intel Xeon).", "r²SCAN relaxation (6 atoms, 384 k-points, 5 steps): 17 s on 4 vCPUs (Intel Xeon).", "r²SCAN single point with band energies (6 atoms, 384 k-points, bands at 175 k-points): 19 s on 4 vCPUs (Intel Xeon).", "r²SCAN single point with density of states (6 atoms, 216 k-points, 1,728-point k-mesh for the density of states): 15 s on 4 vCPUs (Intel Xeon).", "r²SCAN+SOC single point with density of states (6 atoms, 216 k-points, 1,728-point k-mesh for the density of states): 24 s on 16 vCPUs (Intel Xeon).", "Together these used 41 vCPU-minutes."]}}